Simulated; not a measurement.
{"formula": "LaCoAl11", "space_group": "C2/m", "property": "plasma frequency and Fermi velocity", "method": {"name": "r²SCAN", "program": "The DFT code and BoltzTraP2 26.3.1", "known_error": "In our tests on 28 metals, its plasma frequencies missed the measured ones by 13% in the median and were mostly too high, most of all in the magnets Fe and FeSn, at 1.7 and 2.6 times the measured."}, "notes": ["BoltzTraP2 interpolated the bands from 2051 irreducible k-points. The sums over the Fermi surface are at 300 K, without spin–orbit coupling. The plasma frequency is Drude's, unscreened. All electrons are taken to have one mean free path λ, which isn't calculated. Correlations that make electrons heavier are left out.", "The remaining notes are on the crystal's structure and ground state.", "r²SCAN puts the magnetic metals Cr, Fe and Co too low in energy beside many of their compounds, so one that has been made can seem unstable, most of all where that element is among its competing phases."], "structure": {"cell": {"a": 5.133, "b": 12.57, "c": 7.192, "beta": 109.81}, "sites": [["La", "2a", 0, 0, 0], ["Co", "2d", 0, 0.5, 0.5], ["Al", "2c", 0, 0, 0.5], ["Al", "4e", 0.25, 0.25, 0], ["Al", "8j", 0.1094, 0.3907, 0.238], ["Al", "8j", 0.1893, 0.1734, 0.3619]], "relaxed_in": "r²SCAN", "starting_structure": "a calculated one from the Alexandria database"}, "values": {"plasma_frequency_eV": 5.21, "rms_fermi_velocity_1e5_m_per_s": 6.55, "resistivity_times_mean_free_path_1e-16_ohm_m2": 13.0, "lowest_plasma_frequency_eV": 4.17, "highest_plasma_frequency_eV": 6.12, "resistivity_times_mean_free_path_along_best_axis_1e-16_ohm_m2": 9.84, "resistivity_times_mean_free_path_along_worst_axis_1e-16_ohm_m2": 18.2}, "ground_state": {"method": "r²SCAN", "program": "dft", "energy_above_hull_meV_per_atom": 48, "magnetic_order": "none"}, "notes_on_the_results": {"notes": ["The plasma frequency is 6.12 eV at 13° from the normal to the ab plane, 5.17 at 13° from a and 4.17 along b, with a root mean square of 5.21. On their own k-mesh, these sums have 0.41 states per eV and atom at the Fermi level.", "The resistivity times λ is 9.84 × 10⁻¹⁶ Ω m² at 14° from the normal to the ab plane, 13.6 at 14° from a and 18.2 along b, with a harmonic mean of 13.0."]}, "run_times": {"this_property": ["r²SCAN single point with band energies, 8 runs (13 atoms, 240 k-points): from 11 s (bands at 114 k-points) to 27 s (bands at 1,026 k-points) on 16 vCPUs (AMD EPYC), summing to 2.2 min.", "BoltzTraP2, band interpolation and Boltzmann transport, 4 runs (13 atoms, 8 bands): from 8 s (114 irreducible k-points) to 28 s (2,051 irreducible k-points) on 4 vCPUs (AMD EPYC), summing to 59 s.", "Together these used 39 vCPU-minutes."]}}